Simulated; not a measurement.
{"formula": "GeO2", "space_group": "P4_2/mnm", "property": "electric field gradients and quadrupole couplings", "method": {"name": "r²SCAN", "program": "dft", "known_error": "In our tests on 74 crystals, 83 quadrupole couplings of various elements lay typically 10% from the measured ones, and within 25% four times in five, though small ones can be far off."}, "notes": ["The gradients are for atoms at rest. Vzz is the tensor's principal value of largest size. A coupling is the size of eQVzz/h, for the isotope's tabulated quadrupole moment Q (Stone, IAEA, INDC(NDS)-0833, 2021).", "The remaining notes are on the crystal's structure and ground state.", "The gap in r²SCAN is typically 20 to 30% too narrow, by our tests."], "values": {"sites": {"Ge": {"Vzz_1e21_V_per_m2": -3.36, "asymmetry": 0.7, "isotope": "73Ge", "quadrupole_coupling_size_MHz": 15.9, "highest_NQR_line_MHz": 2.55}, "O": {"Vzz_1e21_V_per_m2": -13.0, "asymmetry": 0.09, "Vzz_axis": "at right angles to c", "isotope": "17O", "quadrupole_coupling_size_MHz": 8.07, "highest_NQR_line_MHz": 2.42}}}, "structure": {"cell": {"a": 4.411, "c": 2.87}, "sites": [["Ge", "2a", 0, 0, 0], ["O", "4f", 0.306, 0.306, 0]], "relaxed_in": "r²SCAN", "starting_structure": "a calculated one from the Materials Project"}, "ground_state": {"method": "r²SCAN", "program": "dft", "energy_above_hull_meV_per_atom": 0, "magnetic_order": "none"}, "notes_on_the_results": {"notes": ["By Löwdin's projections, O's p orbital along the axis of Vzz holds 1.89 electrons, and the two across it 1.58 each on average. These counts move charge from anions to cations, so they compare only between sites with like neighbours, and to about 0.03 electron. They can explain a change of tens of percent in a gradient, but no smaller one.", "The remaining notes are on the crystal's structure and ground state.", "The crystal's relaxation began in space group Pnnm with 6 atoms in the primitive cell, and ended within 0.03 Å of the higher symmetry of space group P4_2/mnm."]}, "run_times": {"this_property": ["r²SCAN single point with electric field gradients (6 atoms, 648 k-points): 4 s on 4 vCPUs (AMD EPYC).", "r²SCAN single point (6 atoms, 648 k-points): 2 s on 4 vCPUs (AMD EPYC).", "Together these used 24 vCPU-seconds."]}}